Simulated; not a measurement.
{"film": "amorphous In–Zn oxide (In:Zn = 1:2)", "defect": "one H in an oxygen vacancy", "method": "Plane-wave PAW DFT in VASP 6.6.1, with the potentials In_d, Ga_d_GW, Zn, O and H, at 450 eV, in a periodic amorphous cell of about 72 metal atoms, made self-consistent at the one k-point (¼, ¼, ¼). Each run begins with a rough one in PBEsol, which in a charged cell gives a BRMIX warning, as it starts from neutral atoms. Every run is a single point at a structure that r²SCAN relaxed in our DFT code, in a cell that a learned potential had quenched. A defect's structure is a minimum from a search about one site. It needn't be the lowest there, nor its charge the stable one. The cell has one defect for about 100 O, and a uniform background cancels any charge. Its O are matched to the perfect film's by the least movement, which also names any vacant site, and a distance from the defect is from the nearest of that site and its H. r²SCAN and LAK are meta-GGAs, and HSE06 is a screened hybrid. A quadrupole coupling, as NMR sees it, is C_Q = eQV_zz/h, where V_zz is the largest principal value in size of the electric field gradient at the nucleus, with the atoms at rest and no spin. η is that tensor's asymmetry, from 0 to 1, and near 1 the sign of C_Q means little. Q is 2.85783 for ²H, −25.58 for ¹⁷O, 772 for ¹¹⁵In, 107 for ⁷¹Ga and 122 for ⁶⁷Zn, in mb (Pyykkö, Mol. Phys. 116, 1328, 2018), the last good to 8%. The cores are frozen, so their polarisation is left out. The atoms described are any H, any hydroxyl's O, the nearest metal to any H on metal and, where electrons are trapped, the nearby metal or pair of metals whose spheres gain most s electrons in r²SCAN. Beside an H, those must also match the metals that hold the electrons in our DFT code. If that leaves no O or no metal, the most changed one is added, which is that within 4 Å whose 1s level the defect moves most, up or down. In, Ga and Zn count as bonded to O within 2.65, 2.35 and 2.5 Å, and to H within 2.45, 2.2 and 2.25, and H to O within 1.3.", "film's_making": "The film is modelled by 7 cubic, periodic and stoichiometric cells of 156 atoms, with no surface and no hydrogen of their own. A learned potential cooled each from a melt, at 10 K/ps from 1,900 to 700 K, at no pressure. 1 more of this film's cells was dropped for beginning to crystallise. r²SCAN relaxed the cells to zero pressure, though a cube keeps a shear stress of about 1 GPa, and aged them: it put a vacancy (neutral, and +2) or a proton at each O, or a hydride beside each metal atom, relaxed, undid that and relaxed again, and kept any form that was over 0.04 eV lower with no O–O or metal–metal bond. A wider search can still find lower ones. A sputtered or ALD film isn't made so, and its structure may differ.", "known_errors": "Against PySCF's r²SCAN with all electrons in 11 small molecules, the gradients at In, Ga and Zn were on average 10 to 12% too small with the usual potentials, and 2 to 4% with semicore ones, which free the next s and p shells. With either they were about 4% too small at O, and 3% too large at H. In four cells of amorphous InGaZnO₄, semicore potentials raised In's by 10%, Ga's by 9% and Zn's by 4%. No value here is corrected for that. In five defects' cells with the usual potentials, a cutoff of 600 eV or four k-points moved an element's in r²SCAN by under 1% on average. No larger cell was tried, and no second code has repeated a film.", "lab_check": "Against seven measured couplings of Zn, Ga and O in crystalline oxides and hydroxides, r²SCAN's median miss was 20%, which misses our bar of 15%, LAK's 20% and HSE06's 18%. r²SCAN's were 20 to 26% too small at three Ga, 43% at the one Zn, and up to 17% too large at three O. With semicore potentials, which we tried afterwards, its median miss was 18%. We found none at In or H, or in a film.", "series": "Quadrupole couplings: single H atoms in oxygen vacancies in amorphous In–Zn oxide (In:Zn = 1:2)", "cell": {"name": "cell 7, site 103", "atoms_with_no_defect": "In24 Zn48 O84", "side_Å": 12.44, "film's_density_g/cm³": 6.17}, "charge": "−1", "hydrogen_is": "H on metal", "metals_about_the_vacant_site_in_the_perfect_film": "In3Zn2", "atoms_within_4_Å_of_the_defect_or_described_below,_by_their_numbers_in_this_cell,_xyz_in_Å": "the vacant site: -0.70 0.12 0.25; H 155: 0.00 0.00 0.00; Zn 50: 0.90 -0.98 1.07; In 13: -0.52 1.74 0.93; O 136: -2.14 0.38 1.55; In 17: -0.53 0.46 -2.01; O 109: -0.41 2.42 -1.03; O 135: 1.92 -1.91 -0.24; In 10: -3.47 -0.12 -0.01; O 142: -2.66 0.36 -1.80; O 134: 1.66 2.20 0.76; O 154: 1.54 0.38 -2.43; Zn 39: -1.71 -1.15 2.65; O 133: -0.25 -2.25 1.89; Zn 42: 1.83 2.03 -1.27; O 126: -2.78 -2.21 -0.37; O 143: 2.23 -0.18 2.26; O 118: -0.38 1.94 2.93; O 74: -0.86 -1.40 -2.92; Zn 61: 2.64 -1.24 -1.95; Zn 71: -1.75 -3.25 1.04; O 87: -3.63 2.22 0.55; Zn 52: 1.39 1.35 3.15; Zn 51: -3.32 1.78 2.41; In 11: 3.55 1.06 1.14; Zn 43: -3.86 -2.17 3.12", "about_this_form": ["A wider search in r²SCAN has since found a lower form at this site and charge.", "In r²SCAN this form's highest filled level lies over the conduction edge or within 0.3 eV of it, so in a larger cell the band may take its electrons.", "Its H is bonded as at charge +1, and metals nearby trap the two further electrons. Except in Ga-rich films with no In, such forms nearly always lie over their site's form at +1 in HSE06, even with the Fermi level at the conduction edge."], "nuclei": [{"nucleus": "²H of atom 155", "is": "an H on metal", "neighbours_(and_how_many_O_each_metal_has)": "Zn at 1.71 Å (3 O), In at 2.04 Å (4 O), In at 2.13 Å (5 O); nearest O at 2.66 and 2.67 Å", "C_Q_MHz": {"r²SCAN": 0.041, "LAK": 0.043, "HSE06": 0.043}, "η": {"r²SCAN": 0.91, "LAK": 0.93, "HSE06": 0.9}}, {"nucleus": "¹⁷O of atom 109", "is": "the most changed O within 4 Å", "neighbours_(and_how_many_O_each_metal_has)": "Zn at 1.95 Å (4 O), In at 2.08 Å (4 O), In at 2.19 Å (5 O), Zn at 2.29 Å (5 O)", "from_the_defect_Å": 2.65, "in_the_perfect_film": "Zn at 1.93 Å (4 O), In at 2.13 Å (6 O), Zn at 2.15 Å (5 O), In at 2.23 Å (6 O)", "moved_from_there_Å": 0.23, "in_the_perfect_film_in_r²SCAN": {"C_Q_MHz": 3.08, "η": 0.93}, "C_Q_MHz": {"r²SCAN": 4.58, "LAK": 4.42, "HSE06": 4.73}, "η": {"r²SCAN": 0.14, "LAK": 0.15, "HSE06": 0.14}}, {"nucleus": "⁶⁷Zn of atom 50", "is": "the nearest metal to an H on metal", "neighbours": "O at 1.90, 1.91 and 1.96 Å; H at 1.71 Å; nearest metal Zn at 2.88 Å", "from_the_defect_Å": 1.71, "in_the_perfect_film": "O at 1.89, 1.95, 2.01 and 2.03 Å; nearest metal Zn at 2.53 Å", "moved_from_there_Å": 0.19, "in_the_perfect_film_in_r²SCAN": {"C_Q_MHz": -17.5, "η": 0.48}, "C_Q_MHz": {"r²SCAN": 14.3, "LAK": 14.5, "HSE06": 14.5}, "η": {"r²SCAN": 0.55, "LAK": 0.56, "HSE06": 0.58}}, {"nucleus": "⁶⁷Zn of atom 43", "is": "a metal with a share of the trapped electrons", "neighbours": "O at 2.03, 2.09 and 2.11 Å; nearest metal Zn at 2.42 Å", "from_the_defect_Å": 4.84, "in_the_perfect_film": "O at 1.98, 2.02, 2.02 and 2.04 Å; nearest metal In at 2.91 Å", "moved_from_there_Å": 0.13, "s_electrons_gained_in_r²SCAN": 0.11, "in_the_perfect_film_in_r²SCAN": {"C_Q_MHz": -14.1, "η": 0.43}, "C_Q_MHz": {"r²SCAN": 16.2, "LAK": 17.0, "HSE06": 17.1}, "η": {"r²SCAN": 0.65, "LAK": 0.73, "HSE06": 0.73}}, {"nucleus": "⁶⁷Zn of atom 39", "is": "a metal with a share of the trapped electrons", "neighbours": "O at 1.94, 1.98 and 2.02 Å; nearest metal Zn at 2.42 Å", "from_the_defect_Å": 2.9, "in_the_perfect_film": "O at 1.95, 1.95, 1.99, 1.99 and 2.46 Å; nearest metal Zn at 2.53 Å", "moved_from_there_Å": 0.84, "s_electrons_gained_in_r²SCAN": 0.1, "in_the_perfect_film_in_r²SCAN": {"C_Q_MHz": 15.9, "η": 0.58}, "C_Q_MHz": {"r²SCAN": 10.8, "LAK": 11.6, "HSE06": 11.9}, "η": {"r²SCAN": 0.5, "LAK": 0.3, "HSE06": 0.27}}], "other_atoms_within_4_Å": {"columns": "the atom (and its neighbours), its distance from the defect in Å, C_Q in MHz in the perfect film in r²SCAN, the same here in r²SCAN, LAK and HSE06, and η here in r²SCAN", "rows": ["In 13 (4 O and 1 H, was 6 O) 1.77 -174 -390 -386 -415 0.84", "O 136 (In2Zn2, was InZn3) 1.95 -1.97 1.01 0.91 1.11 0.74", "In 17 (5 O and 1 H, was 6 O) 2.13 80 184 183 198 0.35", "O 135 (InZn3) 2.72 -1.00 -1.45 -1.32 -1.57 0.95", "In 10 (5 O, was 6 O) 2.79 -277 -191 -188 -201 0.94", "O 142 (In2Zn) 2.84 -3.22 3.33 3.10 3.49 0.61", "O 134 (In3Zn, was In3Zn2) 2.86 1.23 1.76 1.70 1.87 0.29", "O 154 (InZn3) 2.90 -3.16 -3.14 -3.00 -3.29 0.75", "O 133 (Zn4) 2.92 2.69 2.95 2.81 3.00 0.33", "Zn 42 (5 O) 3.01 -8.7 -9.4 -9.5 -9.8 0.53", "O 126 (InZn3) 3.18 1.95 2.15 2.03 2.22 0.52", "O 143 (InZn3) 3.18 -1.60 -2.05 -1.94 -2.04 0.09", "O 118 (In2Zn, was In2Zn2) 3.26 1.46 5.31 5.05 5.51 0.62", "O 74 (In2Zn2) 3.35 -1.31 -1.37 -1.35 -1.39 0.92", "Zn 61 (4 O) 3.51 -18.9 -17.3 -17.6 -18.1 0.85", "Zn 71 (4 O) 3.62 9.5 5.4 5.5 5.5 0.97", "O 87 (In2Zn2) 3.62 2.86 1.36 1.25 1.45 0.20", "Zn 52 (4 O, was 5 O) 3.70 -14.4 -19.6 -19.9 -20.4 0.71", "Zn 51 (4 O) 3.78 -14.0 36.2 36.8 36.4 0.62", "In 11 (6 O) 3.88 -176 -175 -173 -184 0.44"]}, "run_times": ["r²SCAN ground state, with core levels and field gradients, in VASP, 2 runs (156 atoms): 347 to 590 s each on 16 vCPUs (AMD EPYC).", "LAK ground state, with core levels and field gradients, in VASP (156 atoms): 775 s on 16 vCPUs (AMD EPYC).", "HSE06 ground state, with core levels and field gradients, in VASP (156 atoms): 1,995 s on 16 vCPUs (Intel Xeon)."]}